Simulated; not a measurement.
{"formula": "YCoIn", "space_group": "C2/m", "property": "relaxed structure and formation energy", "method": {"name": "r²SCAN", "program": "dft", "known_error": "On magnetic metals in our tests, it missed measured formation enthalpies by 0.08 eV per atom and volumes by 2% on average. Its competing phases and elements may have used any of our builds. Put on one zero, their energies agreed within 0.13 meV per atom in nine of ten, but about one magnetic run in fifty ended in another state."}, "notes": ["A learned potential took the relaxation's first steps, and DFT finished it. No distortion of lower symmetry was looked for, except any that an order of spins or orbitals brings, so the crystal may be unstable against one.", "The hull is built from a list of measured and predicted phases of these elements, in the same method. Most of those were relaxed by a learned potential and then loosely by DFT, which in a few left the potential's cell as it was.", "In our tests the cohesive energies of 22 transition metals missed by 0.4 eV per atom on average, and a compound carries its elements' errors in proportion.", "The states at the Fermi level are averaged over about 0.1 eV.", "The formation energy is relative to hcp Y (ferromagnetic in r²SCAN, unlike the real metal; the moments lower that metal by about 40 meV per Y atom), ferromagnetic fcc Co (lower in r²SCAN than its usual form) and tetragonal In.", "r²SCAN puts the magnetic metals Cr, Fe and Co too low in energy beside many of their compounds, so one that has been made can seem unstable, most of all where that element is among its competing phases. In our tests, the formation energies of CoSb, Co₂P, Zr₂Co, HfCo₂, FeGe, FeSi and Cr₃Si lay about 0.1 to 0.2 eV per atom above measured ones, but those of Pt's alloys with Cr or Fe (CrPt₃, FePt, FePt₃ and Fe₃Pt) lay about as far below.", "r²SCAN can give a metal moments that are too large, or that the real one lacks, and can choose the wrong order."], "structure": {"cell": {"a": 12.691, "b": 4.066, "c": 5.075, "beta": 103.5}, "sites": [["Y", "4i", 0.1296, 0, 0.3232], ["Co", "4i", 0.2235, 0, 0.8978], ["In", "4i", 0.422, 0, 0.2115]], "relaxed_in": "r²SCAN", "before_relaxation": {"source": "a calculated one from the Alexandria database", "space_group": "C2/m", "cell": {"a": 12.561, "b": 4.026, "c": 5.116, "beta": 102.17}, "sites": [["Y", "4i", 0.1347, 0, 0.3215], ["Co", "4i", 0.2233, 0, 0.883], ["In", "4i", 0.4204, 0, 0.2113]]}}, "values": {"formation_energy_eV_per_atom": -0.325, "energy_above_hull_meV_per_atom": 92, "cohesive_energy_eV_per_atom": 4.07, "band_gap_eV": 0.0, "states_at_fermi_level_per_eV_per_atom": 0.51, "unenhanced_sommerfeld_coefficient_mJ_per_K2_per_mol_of_atoms": 1.21, "density_g_per_cm3": 6.85, "volume_Å3_per_atom": 21.22, "magnetic_order": "antiferromagnetic", "kind_of_order_is_decided_in_this_method": true, "net_moment_μB_per_formula_unit": 0.0, "dimensions_of_bonding": 3, "is_polar": false, "nearest_neighbours_Å": {"Co–Co": 2.31, "Co–In": 2.65, "Y–Co": 2.7}, "neighbours": {"Y": "4 Co (1 at 2.70, 1 at 2.88 and 2 at 3.14 Å) and 6 In (2 at 3.27, 2 at 3.30 and 2 at 3.33 Å)", "Co": "2 Co at 2.31 Å (123° apart), 3 In (1 at 2.65 and 2 at 2.71 Å) and 4 Y (1 at 2.70, 1 at 2.88 and 2 at 3.14 Å)", "In": "3 Co (1 at 2.65 and 2 at 2.71 Å), 2 In at 3.13 and 3.24 Å and 6 Y (2 at 3.27, 2 at 3.30 and 2 at 3.33 Å)"}, "shortest_distances_of_other_pairs_Å": {"Y–Y": 3.76}, "lowest_mixture_of_other_formulas": [{"formula": "YIn", "space_group": "Cmcm", "share_of_atoms": 0.515, "formation_energy_eV_per_atom": -0.621, "structure_is_by_analogy": true}, {"formula": "YCo11", "space_group": "I4_1/amd", "share_of_atoms": 0.364, "formation_energy_eV_per_atom": -0.06, "structure_is_from": "our own calculations"}, {"formula": "Y3In5", "space_group": "Pnma", "share_of_atoms": 0.121, "formation_energy_eV_per_atom": -0.621, "structure_is_from": "the Materials Project"}], "energy_above_that_mixture_meV_per_atom": 92}, "notes_on_the_results": {"notes": ["The YIn in the mixture lies 17 meV per atom below a measured form, which is in space group Pm-3m (COD 1539397).", "Another structure of this formula, one built by analogy with a form of YNiIn, in space group P-62m, lies 31 meV per atom above the crystal."]}, "run_times": {"relaxation_and_ground_state": ["The learned potential PET-OMat, first guess at the structure, which DFT may not use (6 atoms): 7 s on 4 vCPUs (Intel Xeon).", "r²SCAN single point, 5 runs (6 atoms): from 11 s (280 k-points, light settings) to 34 s (280 k-points, spin-polarised, light settings) on 4 vCPUs (Intel Xeon), summing to 1.7 min.", "r²SCAN single point, 12 runs (spin-polarised): from 5 s (12 atoms, 144 k-points, light settings) to 42 s (12 atoms, 400 k-points) on 16 vCPUs, summing to 3.8 min.", "r²SCAN relaxation, 3 runs (spin-polarised, 7 steps): from 17 s (12 atoms, 160 k-points) to 19 s (6 atoms, 360 k-points) on 16 vCPUs (AMD EPYC), summing to 54 s.", "r²SCAN single point with band energies (12 atoms, 400 k-points, bands at 239 k-points, spin-polarised): 55 s on 16 vCPUs (Intel Xeon).", "Together these used 97 vCPU-minutes."]}}